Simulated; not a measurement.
{"formula": "SrMoO4", "space_group": "I4_1/a", "property": "the electronic and static permittivities, Born charges and optical vibrations at Γ", "method": {"name": "the dielectric response, starting from the crystal as relaxed in HSEsol", "program": "our DFT code", "run_in": "HSEsol", "as_run": ["Our DFT code calculated the response to a field and the vibrations at Γ by perturbation theory in HSEsol, for the relaxed crystal. The force constants come from a coarser k-mesh than usual, and are corrected by the change that r²SCAN shows between the two."], "by_quantity": ["birefringence: HSEsol, of the electrons alone, at long wavelengths; in size", "refractive index: HSEsol, of the electrons alone, at long wavelengths"], "in_general": "Perturbation theory gives the electronic permittivity and, except in most magnets, the Born charges. Where it can't take the ground state's functional, another stands in. Harmonic vibrations give the ions' part. Against measurements, r²SCAN's electronic permittivity was typically 5% off (HSE06's 2%), at worst 31% high or 66% low, and the top frequency 3%. Across 120 crystals, r²SCAN's static permittivity was typically 4% off below 20, and 21% above. Our DFT code gives the electrons' response and force constants. A repeat uses VASP. Our own scripts take slopes where runs give only forces or Berry phases, impose symmetry and sum rules, find the modes, and apply Gonze and Lee's formulas."}, "notes": ["Our DFT code calculated the response to a field and the vibrations at Γ by perturbation theory in HSEsol, for the relaxed crystal. The force constants come from a coarser k-mesh than usual, and are corrected by the change that r²SCAN shows between the two."], "values": {"electronic_permittivity": 3.38, "static_permittivity": 9.3, "refractive_index": 1.84, "birefringence": 0.002, "lowest_optical_vibration_at_Γ_in_cm⁻¹": 95, "highest_vibration_at_Γ_without_the_longitudinal_shift_in_cm⁻¹": 943, "highest_vibration_at_Γ_with_the_longitudinal_shift_in_cm⁻¹": 954}, "structure": {"origin_choice": 2, "cell": {"a": 5.362, "c": 11.837}, "sites": [["Sr", "4a", 0, 0.25, 0.125], ["Mo", "4b", 0, 0.25, 0.625], ["O", "16f", 0.1386, 0.0146, 0.7067]], "relaxed_in": "HSEsol", "starting_structure": "a measured one from the Crystallography Open Database"}, "notes_on_the_results": {"notes": ["Electronic permittivity ε∞, with the ions held: 3.38 in the plane of a and b and 3.39 along c, with a mean of 3.38. Well below the gap and above the vibrations, the mean gives a refractive index of 1.840, and the birefringence is 0.002, with the higher index for a field along c.", "Born charges in e, as means over directions: Sr +2.87, Mo +4.48, O −1.84 (principal values −3.36, −1.15 and −1.00).", "Static permittivity, with the ions free and the cell held: 9.95 in the plane of a and b and 7.99 along c, with a mean of 9.30. Of the 5.91 that the ions add to the mean, 2.21 comes from the vibration at 134 cm⁻¹ (kinetic energy 76% O and 22% Sr), 1.18 from that at 165 cm⁻¹ (42% Sr, 36% O and 22% Mo) and 0.73 from that at 155 cm⁻¹ (63% Sr and 28% Mo). The polar vibrations' mean frequency, weighted by what each adds and taken over inverse squares, is 169 cm⁻¹.", "Optical vibrations at Γ, without the longitudinal shift, run from 95 to 943 cm⁻¹, and number 33. The lowest one's kinetic energy is 64% Mo, 23% O and 13% Sr, and the highest one's 100% O. With the field that a long polar wave brings, the highest frequency in any direction is 954 cm⁻¹, and that vibration's kinetic energy is 79% O and 21% Mo."]}, "run_times": {"this_calculation": ["Our DFT code, HSEsol DFPT Γ-point phonons with their ground state (12 atoms, 32 k-points): 4.9 min on 16 vCPUs (AMD EPYC).", "Our DFT code, r²SCAN DFPT Γ-point phonons with their ground state, 2 runs (12 atoms): 23 s (32 k-points) and 53 s (75 k-points) on 16 vCPUs (AMD EPYC).", "Our DFT code, HSEsol single point (12 atoms, 16 k-points): 24 s on 16 vCPUs (Intel Xeon).", "Our DFT code, HSEsol DFPT permittivity and Born charges with their ground state (12 atoms, 16 k-points): 51 s on 16 vCPUs (Intel Xeon).", "Together these used 2.0 vCPU-hours."]}}